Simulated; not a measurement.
{"formula": "Fr2USe4", "space_group": "I4/mmm", "property": "relaxed structure and formation energy", "method": {"name": "r²SCAN+rVV10", "program": "dft", "known_error": "On compounds of Pa to Cm in our tests, with or without rVV10, it missed over 50 measured formation enthalpies by 0.07 to 0.08 eV per atom and 147 volumes by 2.2% on average."}, "notes": ["DFT took every step of the relaxation. No distortion of lower symmetry was looked for, except any that an order of spins or orbitals brings, so the crystal may be unstable against one.", "The values with spin–orbit coupling rest on a further run, with no atom moved. All the others leave it out. With Pa to Cm we haven't tested the coupling's effect on the formation energy against measurement, and it can differ much between functionals and between programs.", "The hull is built from a list of measured and predicted phases of these elements, in the same method. Most of those were relaxed by a learned potential and then loosely by DFT, which in a few left the potential's cell as it was.", "A label such as Se1 counts that element's sites, in the structure's order.", "Our list of phases has no other structure of this formula, so none was compared.", "Nearly all the compounds of Fr from which the hull is built are copies of like elements' compounds, so a missing competing phase is likelier than usual.", "Francium and uranium have no stable isotopes, so this crystal is radioactive.", "Its two gaps alone don't show whether spin–orbit coupling has inverted the bands.", "With spin–orbit coupling a gap in r²SCAN+rVV10 is usually too narrow, unless the bands are inverted, so it needn't be nearer the real one than the gap without."], "caution": "Some of these results are doubtful; see the notes after them.", "values": {"formation_energy_eV_per_atom": -1.328, "energy_above_hull_meV_per_atom": 22, "band_gap_eV": 0.43, "gap_is_direct": true, "least_direct_gap_eV": 0.43, "density_g_per_cm3": 6.23, "volume_Å3_per_atom": 38.09, "magnetic_order": "none", "formation_energy_with_spin_orbit_eV_per_atom": -1.353, "band_gap_with_spin_orbit_eV": 0.08, "least_direct_gap_with_spin_orbit_eV": 0.08, "dimensions_of_bonding": 3, "is_polar": false, "nearest_neighbours_Å": {"U–Se": 2.6, "Fr–Se": 3.73}, "neighbours": {"Fr": "9 Se (1 at 3.73 and 8 at 3.84 Å)", "U": "6 Se (2 at 2.60 and 4 at 2.72 Å) [USe₆ octahedron]", "Se1": "2 U at 2.72 Å (180° apart) and 4 Fr at 3.84 Å", "Se2": "1 U at 2.60 Å and 5 Fr (1 at 3.73 and 4 at 3.84 Å)"}, "lowest_mixture_of_other_formulas": [{"formula": "FrUSe3", "space_group": "Pm-3m", "share_of_atoms": 0.714, "formation_energy_eV_per_atom": -1.451, "structure_is_by_analogy": true}, {"formula": "Fr2Se2", "space_group": "Pbam", "share_of_atoms": 0.286, "formation_energy_eV_per_atom": -1.098, "structure_is_by_analogy": true}], "energy_above_that_mixture_meV_per_atom": 22}, "structure": {"cell": {"a": 5.432, "c": 18.074}, "sites": [["Fr", "4e", 0, 0, 0.3501], ["U", "2a", 0, 0, 0], ["Se", "4c", 0, 0.5, 0], ["Se", "4e", 0, 0, 0.1436]], "relaxed_in": "r²SCAN+rVV10", "before_relaxation": {"source": "a guess, made by putting other elements into another crystal's structure, with its cell estimated from like compounds, by learned potentials and a fit to DFT's volumes", "space_group": "I4/mmm", "cell": {"a": 5.536, "c": 18.373}, "sites": [["Fr", "4e", 0, 0, 0.3547], ["U", "2a", 0, 0, 0], ["Se", "4c", 0, 0.5, 0], ["Se", "4e", 0, 0, 0.144]]}}, "notes_on_the_results": {"notes": ["With a gap as narrow as this crystal's, r²SCAN+rVV10 can put the wrong valley lowest, as it does in Ge.", "Through its 6 Se, U shares corners with 4 U (U–Se–U 180°). That count leaves out Fr.", "The formation energy is relative to bcc Fr (a calculated form, as the solid has never been made), α-U and trigonal Se.", "The relaxed crystal is itself among the listed phases, one built by analogy with a form of Cs₂USe₄.", "No moments survive from a start with parallel spins.", "The band gap is direct, at the zone-boundary point k = (0.5, 0.5, 0). Here k is in the reciprocal axes of the conventional cell.", "In r²SCAN+rVV10, a gap as narrow as this crystal's is often half the real one, or less."]}, "run_times": {"relaxation_and_ground_state": ["r²SCAN+rVV10 single point, 3 runs (7 atoms): from 33 s (75 k-points) to 80 s (32 k-points, spin-polarised) on 4 vCPUs (Intel Xeon), summing to 2.6 min.", "r²SCAN+rVV10 relaxation (7 atoms, 64 k-points, 6 steps): 2.8 min on 4 vCPUs (Intel Xeon).", "r²SCAN+rVV10 relaxation (7 atoms, 147 k-points, 3 steps): 52 s on 16 vCPUs (Intel Xeon).", "r²SCAN+rVV10 single point with band energies, 3 runs (7 atoms, 100 k-points): from 36 s (bands at 59 k-points) to 45 s (bands at 13 k-points) on 4 vCPUs (Intel Xeon), summing to 2.0 min.", "r²SCAN+rVV10+SOC single point with band energies, 2 runs (7 atoms, 75 k-points): 38 s (bands at 10 k-points) and 3.2 min (with a search for the band edges over many further k-points) on 16 vCPUs (Intel Xeon).", "Together these used 1.7 vCPU-hours."]}}